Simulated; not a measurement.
{"formula": "Cs2SnAs2O6", "space_group": "P-3m1", "property": "band gap", "method": {"name": "HSE06, without phonons or spin–orbit coupling, but for the values that name the coupling", "program": "dft", "known_error": "In our tests on 150 semiconductors to which it gave 1 to 4 eV, HSE06 missed the measured gap by 0.3 eV on average, and was up to about 1 eV too narrow in ionic ones."}, "notes": ["The change that spin–orbit coupling makes to the gap is from HSE06 made self-consistent with it."], "structure": {"cell": {"a": 5.618, "c": 7.396}, "sites": [["Cs", "2d", "1/3", "2/3", 0.3854], ["Sn", "1a", 0, 0, 0], ["As", "2d", "1/3", "2/3", 0.9366], ["O", "6i", 0.171, 0.829, 0.8247]], "relaxed_in": "r²SCAN", "starting_structure": "a calculated one, made by putting other elements into a structure from the Materials Project or the Crystallography Open Database and relaxing it with the learned potential PET-OMat"}, "values": {"band_gap_eV": 3.7, "gap_type": "indirect", "valence_top_at": "H", "conduction_bottom_at": "A", "least_direct_gap_eV": 4.27, "least_direct_gap_at": "A", "band_gap_with_spin_orbit_eV": 3.7, "least_direct_gap_with_spin_orbit_eV": 4.27}, "ground_state": {"method": "r²SCAN", "program": "dft", "energy_above_hull_meV_per_atom": 11, "band_gap_eV": 2.9, "band_gap_with_spin_orbit_eV": 2.9, "magnetic_order": "none"}, "run_times": {"this_property": ["HSE06 single point with band energies, 3 runs (11 atoms): from 12 s (48 k-points, bands at 1 k-point) to 29 s (48 k-points, bands at 4 k-points) on 16 vCPUs, summing to 59 s.", "HSE06+SOC single point with band energies (11 atoms, 18 k-points, bands at 1 k-point): 32 s on 16 vCPUs (AMD EPYC).", "Together these used 24 vCPU-minutes."]}}